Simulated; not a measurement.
{"formula": "La2FeZnC", "space_group": "P4/mmm", "property": "plasma frequency and Fermi velocity", "method": {"name": "r²SCAN", "program": "The DFT code and BoltzTraP2 26.3.1", "known_error": "In our tests on 28 metals, its plasma frequencies missed the measured ones by 13% in the median and were mostly too high, most of all in the magnets Fe and FeSn, at 1.7 and 2.6 times the measured."}, "notes": ["BoltzTraP2 interpolated the bands from 100 irreducible k-points. The sums over the Fermi surface are at 300 K, without spin–orbit coupling. The plasma frequency is Drude's, unscreened. All electrons are taken to have one mean free path λ, which isn't calculated. Correlations that make electrons heavier are left out.", "These are the figures of the magnetic order that is given, and can change much with that order.", "The remaining notes are on the crystal's structure and ground state.", "r²SCAN puts the magnetic metals Cr, Fe and Co too low in energy beside many of their compounds, so one that has been made can seem unstable, most of all where that element is among its competing phases.", "r²SCAN can give a metal moments that are too large, or that the real one lacks, and can choose the wrong order."], "structure": {"cell": {"a": 5.364, "c": 3.753}, "sites": [["La", "2e", 0, 0.5, 0.5], ["Fe", "1a", 0, 0, 0], ["Zn", "1c", 0.5, 0.5, 0], ["C", "1b", 0, 0, 0.5]], "relaxed_in": "r²SCAN", "starting_structure": "a calculated one from the Alexandria database"}, "values": {"plasma_frequency_eV": 2.58, "rms_fermi_velocity_1e5_m_per_s": 2.82, "resistivity_times_mean_free_path_1e-16_ohm_m2": 24.6, "lowest_plasma_frequency_eV": 1.95, "highest_plasma_frequency_eV": 2.84, "resistivity_times_mean_free_path_along_best_axis_1e-16_ohm_m2": 20.9, "resistivity_times_mean_free_path_along_worst_axis_1e-16_ohm_m2": 38.4}, "ground_state": {"method": "r²SCAN", "program": "dft", "energy_above_hull_meV_per_atom": 41, "magnetic_order": "antiferromagnetic"}, "notes_on_the_results": {"notes": ["The plasma frequency is 2.84 eV in the ab plane and 1.95 along c, with a root mean square of 2.58. On their own k-mesh, these sums have 0.69 states per eV and atom at the Fermi level.", "The resistivity times λ is 20.9 × 10⁻¹⁶ Ω m² in the ab plane and 38.4 along c, with a harmonic mean of 24.6."]}, "run_times": {"this_property": ["r²SCAN single point with band energies, 3 runs (10 atoms, 392 k-points, spin-polarised): from 18 s (bands at 48 k-points) to 28 s (bands at 320 k-points) on 16 vCPUs (AMD EPYC), summing to 67 s.", "BoltzTraP2, band interpolation and Boltzmann transport, 2 runs (10 atoms): 3 s (10 bands, 48 irreducible k-points) and 3 s (12 bands, 100 irreducible k-points) on 4 vCPUs (AMD EPYC).", "Together these used 18 vCPU-minutes."]}}